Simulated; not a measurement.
{"material": "amorphous Hf₀.₆Al₀.₄O₁.₈ on Si", "family": "amorphous insulators on silicon, germanium and other cubic channels", "design": {"channel": "Si", "host": "Hf", "guest": "Al", "share": 0.4, "nitrogen": 0}, "what": "one cell of amorphous Hf₀.₆Al₀.₄O₁.₈", "formula": "Al16Hf24O72", "method": "Quenched from the melt with the learned potential PET-MAD, which also gave the vibrations, and relaxed with its cell in r²SCAN (our DFT code). The gap with vibrations is from one snapshot, so its difference from the gap at rest is noisy. A gap is at Γ. It passes over one filled level for every 20 anions, and up to as many empty ones that are spread over fewer than ten atoms. The optical permittivity is from r²SCAN in VASP.", "check_against_measurements": {"summary": "This method failed its check, against internal photoemission from one group on 12 channels and photoemission from seven groups on silicon. Between channels, a change in the insulator's conduction edge over the channel's valence edge was 0.68 eV off (root mean square), where 0.5 was allowed and predicting no change gives 0.70. A change of insulator was 0.69 eV off for electrons, against 0.64, and 0.87 for holes, against 0.92. Without silica, both were about twice as far off as predicting no change. Against internal photoemission, the conduction edges of insulators other than silica lay 0.5 eV too low on silicon, on average, and 0.5 eV too high on germanium. Barriers for holes were 0.7 eV too high on average, and Al₂O₃'s and HfO₂'s on silicon 0.9 to 2.3 eV too high. Nine of the alloy channels weren't compared, SiGe among them. The channel's gap, which the barrier for electrons subtracts, is unchecked, as are the density, the permittivity and the bonds.", "properties": {}}, "caveats": ["By our own rule, a cell is partly crystallised if its cations' strongest Bragg peak is over half a perfect crystal's. Glassy ones have 0.15 to 0.4 of it, and some lie between.", "The hybrid's gaps of these glasses can miss those of real films by about 2 eV either way. Silica's is 9.9 eV against a measured 8.9 (Afanas'ev and Stesmans, 2000)."], "quench_ps": 13.8, "partly_crystallised": false, "density_g_cm3": 6.816, "optical_permittivity_zz": 3.524, "gap_ev": {"r2scan": 4.64, "hse06": 5.748, "dielectric_dependent_pbe0": 6.827, "dielectric_dependent_pbe0_with_vibrations": 6.62}, "cations": {"Al": {"anions_around": 4.375, "median_bond_angstrom": 1.799}, "Hf": {"anions_around": 6.375, "median_bond_angstrom": 2.113}}, "largest_force_left_ev_angstrom": 0.039, "structure_from_learned_potential": {"lattice_angstrom": [[11.281, 0.0, 0.0], [0.0, 11.281, 0.0], [0.0, 0.0, 11.281]], "sites_fractional": [["O", 0.4282, 0.8471, 0.9732], ["O", 0.3412, 0.6477, 0.8232], ["O", 0.9436, 0.6629, 0.268], ["Hf", 0.5019, 0.3024, 0.313], ["O", 0.3583, 0.407, 0.2616], ["Hf", 0.1701, 0.597, 0.9798], ["Hf", 0.1663, 0.4454, 0.3045], ["O", 0.6357, 0.6431, 0.5725], ["Hf", 0.7495, 0.6644, 0.7341], ["O", 0.7579, 0.5316, 0.3584], ["O", 0.2168, 0.4842, 0.1178], ["O", 0.6598, 0.1193, 0.7907], ["O", 0.746, 0.4861, 0.7861], ["O", 0.2317, 0.2569, 0.9282], ["O", 0.7369, 0.7461, 0.1398], ["Hf", 0.4707, 0.5205, 0.8509], ["Al", 0.9405, 0.0538, 0.9343], ["Hf", 0.2946, 0.8362, 0.8579], ["O", 0.4695, 0.2527, 0.143], ["Hf", 0.0953, 0.3406, 0.84], ["O", 0.8871, 0.6419, 0.6307], ["Al", 0.7038, 0.8689, 0.2343], ["Al", 0.6778, 0.0505, 0.9325], ["Hf", 0.3751, 0.5774, 0.1843], ["O", 0.9446, 0.8243, 0.0712], ["O", 0.991, 0.4105, 0.2591], ["O", 0.6531, 0.9066, 0.8813], ["O", 0.5239, 0.6497, 0.1123], ["Al", 0.9849, 0.0644, 0.4399], ["O", 0.2119, 0.9145, 0.0054], ["O", 0.5274, 0.1097, 0.5982], ["O", 0.6906, 0.7901, 0.3642], ["Al", 0.2632, 0.8476, 0.1366], ["O", 0.099, 0.2658, 0.6658], ["O", 0.9881, 0.3509, 0.9915], ["O", 0.2029, 0.4706, 0.8687], ["Hf", 0.8651, 0.492, 0.9387], ["O", 0.8096, 0.1066, 0.9818], ["Al", 0.9749, 0.7893, 0.9153], ["O", 0.9991, 0.5984, 0.0255], ["O", 0.1368, 0.1024, 0.4813], ["Al", 0.9886, 0.1525, 0.6963], ["O", 0.5361, 0.8813, 0.535], ["O", 0.8039, 0.9882, 0.2327], ["O", 0.8982, 0.4003, 0.4997], ["Hf", 0.5824, 0.786, 0.0048], ["Hf", 0.0871, 0.7299, 0.361], ["Al", 0.4051, 0.0868, 0.4986], ["Al", 0.3962, 0.8394, 0.5967], ["O", 0.1725, 0.2791, 0.1922], ["O", 0.1326, 0.8425, 0.2242], ["O", 0.8543, 0.6851, 0.8785], ["Hf", 0.193, 0.08, 0.9476], ["O", 0.1866, 0.3596, 0.4475], ["Hf", 0.4981, 0.5608, 0.5068], ["Hf", 0.313, 0.3152, 0.0821], ["O", 0.22, 0.9972, 0.7883], ["O", 0.5841, 0.119, 0.032], ["O", 0.9805, 0.9185, 0.3733], ["O", 0.794, 0.544, 0.0963], ["O", 0.4346, 0.4809, 0.6686], ["O", 0.973, 0.4588, 0.7852], ["O", 0.1236, 0.7426, 0.881], ["O", 0.5909, 0.6515, 0.8641], ["Hf", 0.1538, 0.9423, 0.6056], ["Al", 0.8889, 0.6795, 0.122], ["O", 0.7428, 0.3458, 0.9602], ["O", 0.6395, 0.1752, 0.2748], ["O", 0.3817, 0.6833, 0.5581], ["O", 0.4269, 0.1359, 0.3504], ["O", 0.4996, 0.5911, 0.3312], ["Hf", 0.6634, 0.5846, 0.227], ["O", 0.3227, 0.1139, 0.0666], ["Al", 0.6601, 0.7904, 0.5122], ["O", 0.9807, 0.1241, 0.2817], ["Hf", 0.0001, 0.2638, 0.1541], ["O", 0.7215, 0.838, 0.6535], ["O", 0.0392, 0.0795, 0.0608], ["Hf", 0.999, 0.5137, 0.6089], ["O", 0.535, 0.3384, 0.8055], ["O", 0.5865, 0.9171, 0.144], ["O", 0.3364, 0.2129, 0.5763], ["O", 0.9859, 0.0262, 0.6091], ["Hf", 0.9866, 0.9519, 0.2002], ["O", 0.4149, 0.461, 0.0094], ["O", 0.2332, 0.6204, 0.3096], ["Al", 0.8112, 0.2794, 0.5427], ["O", 0.8377, 0.1537, 0.4486], ["Hf", 0.7125, 0.2995, 0.7879], ["O", 0.2527, 0.8001, 0.6816], ["O", 0.0304, 0.1516, 0.8471], ["O", 0.9556, 0.9275, 0.8539], ["O", 0.3185, 0.9614, 0.5311], ["O", 0.0422, 0.56, 0.4303], ["Hf", 0.4622, 0.056, 0.1716], ["Al", 0.9088, 0.5073, 0.3577], ["Hf", 0.4891, 0.2971, 0.6334], ["Al", 0.1881, 0.2393, 0.5368], ["O", 0.3644, 0.923, 0.2192], ["Al", 0.7965, 0.1369, 0.2927], ["O", 0.2823, 0.6997, 0.0834], ["O", 0.1115, 0.803, 0.5157], ["O", 0.8218, 0.2509, 0.1837], ["O", 0.6689, 0.3118, 0.6063], ["O", 0.8592, 0.2365, 0.6897], ["Hf", 0.5986, 0.966, 0.7008], ["Al", 0.2769, 0.6412, 0.6745], ["O", 0.1632, 0.551, 0.6406], ["O", 0.4966, 0.3807, 0.4728], ["Hf", 0.6642, 0.2666, 0.1013], ["O", 0.6119, 0.4091, 0.2039], ["O", 0.4465, 0.89, 0.7421]]}, "structure_after_r2scan": {"lattice_angstrom": [[11.559, 0.064, 0.261], [0.064, 11.053, -0.122], [0.261, -0.122, 11.196]], "sites_fractional": [["O", 0.4307, 0.8536, 0.976], ["O", 0.344, 0.6514, 0.8217], ["O", 0.9346, 0.6699, 0.2718], ["Hf", 0.5025, 0.3128, 0.3065], ["O", 0.3501, 0.4065, 0.2637], ["Hf", 0.1704, 0.5976, 0.9856], ["Hf", 0.1588, 0.4518, 0.3065], ["O", 0.6403, 0.6345, 0.5748], ["Hf", 0.7606, 0.663, 0.728], ["O", 0.7526, 0.5253, 0.3568], ["O", 0.2107, 0.4838, 0.1216], ["O", 0.6585, 0.1161, 0.7839], ["O", 0.7527, 0.4853, 0.7846], ["O", 0.2254, 0.2616, 0.9367], ["O", 0.7357, 0.7483, 0.1308], ["Hf", 0.466, 0.5209, 0.8549], ["Al", 0.9431, 0.0493, 0.9303], ["Hf", 0.3009, 0.8379, 0.86], ["O", 0.47, 0.2496, 0.1416], ["Hf", 0.0981, 0.3434, 0.8441], ["O", 0.8962, 0.6307, 0.6268], ["Al", 0.6991, 0.8691, 0.2329], ["Al", 0.6807, 0.0442, 0.9221], ["Hf", 0.3729, 0.5786, 0.1869], ["O", 0.9412, 0.828, 0.0701], ["O", 0.9886, 0.4162, 0.2597], ["O", 0.6514, 0.898, 0.8728], ["O", 0.5225, 0.6542, 0.1219], ["Al", 0.9877, 0.0633, 0.4434], ["O", 0.2146, 0.9176, 0.0089], ["O", 0.5213, 0.1071, 0.596], ["O", 0.6805, 0.7721, 0.3536], ["Al", 0.26, 0.849, 0.1385], ["O", 0.0949, 0.2747, 0.6638], ["O", 0.9896, 0.355, 0.9951], ["O", 0.2067, 0.4747, 0.8639], ["Hf", 0.8658, 0.4924, 0.9358], ["O", 0.8081, 0.0982, 0.971], ["Al", 0.9807, 0.7806, 0.9146], ["O", 0.9979, 0.6061, 0.0198], ["O", 0.1401, 0.1013, 0.4796], ["Al", 0.9849, 0.1625, 0.6966], ["O", 0.5388, 0.874, 0.5328], ["O", 0.8011, 0.9852, 0.2413], ["O", 0.8969, 0.4023, 0.4957], ["Hf", 0.5787, 0.7847, 0.006], ["Hf", 0.0776, 0.7398, 0.3646], ["Al", 0.405, 0.0898, 0.4946], ["Al", 0.3971, 0.8395, 0.595], ["O", 0.1699, 0.2763, 0.1982], ["O", 0.1261, 0.8427, 0.22], ["O", 0.8565, 0.6847, 0.8742], ["Hf", 0.1903, 0.0825, 0.9506], ["O", 0.1663, 0.3676, 0.4551], ["Hf", 0.5049, 0.5542, 0.5118], ["Hf", 0.3125, 0.311, 0.0888], ["O", 0.2262, 0.0039, 0.791], ["O", 0.5902, 0.1121, 0.031], ["O", 0.9757, 0.9136, 0.3769], ["O", 0.799, 0.543, 0.0998], ["O", 0.4344, 0.4787, 0.6721], ["O", 0.9805, 0.4614, 0.7862], ["O", 0.1318, 0.7427, 0.8849], ["O", 0.5874, 0.6444, 0.8701], ["Hf", 0.1582, 0.9485, 0.6117], ["Al", 0.887, 0.6814, 0.124], ["O", 0.7483, 0.3428, 0.9593], ["O", 0.6455, 0.1878, 0.2816], ["O", 0.3871, 0.6799, 0.5583], ["O", 0.4315, 0.1373, 0.3457], ["O", 0.4982, 0.5749, 0.335], ["Hf", 0.6633, 0.5887, 0.2288], ["O", 0.3233, 0.1161, 0.0616], ["Al", 0.6608, 0.78, 0.5072], ["O", 0.9851, 0.1228, 0.2854], ["Hf", 0.0025, 0.2662, 0.157], ["O", 0.725, 0.8365, 0.6404], ["O", 0.0327, 0.079, 0.0587], ["Hf", 0.0138, 0.4988, 0.6034], ["O", 0.534, 0.3402, 0.8104], ["O", 0.5817, 0.9168, 0.1526], ["O", 0.3336, 0.219, 0.574], ["O", 0.9884, 0.0316, 0.61], ["Hf", 0.9827, 0.9516, 0.2008], ["O", 0.4081, 0.4655, 0.0172], ["O", 0.2278, 0.6277, 0.3096], ["Al", 0.809, 0.2841, 0.543], ["O", 0.8373, 0.1526, 0.4517], ["Hf", 0.7083, 0.3022, 0.7891], ["O", 0.2551, 0.8026, 0.6825], ["O", 0.0289, 0.1543, 0.8447], ["O", 0.9697, 0.92, 0.8485], ["O", 0.3224, 0.9631, 0.5317], ["O", 0.0369, 0.5668, 0.4274], ["Hf", 0.4551, 0.0536, 0.1673], ["Al", 0.9022, 0.5142, 0.3617], ["Hf", 0.4901, 0.2922, 0.6372], ["Al", 0.1894, 0.2414, 0.5342], ["O", 0.3538, 0.9258, 0.223], ["Al", 0.7943, 0.1385, 0.2989], ["O", 0.286, 0.6997, 0.0812], ["O", 0.1165, 0.8115, 0.5173], ["O", 0.8294, 0.2395, 0.1789], ["O", 0.667, 0.3127, 0.6078], ["O", 0.857, 0.2444, 0.6888], ["Hf", 0.5966, 0.9616, 0.6951], ["Al", 0.2793, 0.6402, 0.6751], ["O", 0.1672, 0.5543, 0.6353], ["O", 0.5002, 0.3713, 0.4765], ["Hf", 0.6747, 0.2563, 0.1021], ["O", 0.6134, 0.4096, 0.1922], ["O", 0.4461, 0.8894, 0.7411]]}, "run_times": ["r²SCAN and HSE06 on the channel's crystal in our DFT code (8 atoms): 26 s on 16 vCPUs (Intel Xeon).", "melt, quench and vibrations of the glass with PET-MAD, 6 runs (112 atoms): 1,629 to 2,533 s each on 4 vCPUs (AMD EPYC).", "r²SCAN relaxation of the glass in our DFT code, 6 runs (112 atoms): 223 to 724 s each on 16 vCPUs (AMD EPYC, Intel Xeon).", "levels of the glass in our DFT code, once with HSE06 and twice with dielectric-dependent PBE0, 6 runs (112 atoms): 414 to 774 s each on 16 vCPUs (AMD EPYC, Intel Xeon).", "melt and quench of the insulator on the channel with PET-MAD, 10 runs (216 atoms): 553 to 1,271 s each on 16 vCPUs (AMD EPYC, Intel Xeon).", "r²SCAN relaxation of the stack in our DFT code, 10 runs (216 atoms): 105 to 468 s each on 16 vCPUs (AMD EPYC, Intel Xeon)."]}